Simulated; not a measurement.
{"formula": "Nd5As2O10Cl", "space_group": "C2/m", "property": "band gap", "method": {"name": "HSE06, without phonons or spin–orbit coupling", "program": "our DFT code"}, "notes": ["Real 4f levels can lie within the gap, and absorb light below it.", "Coordinates of k are in the reciprocal axes of the conventional cell.", "The remaining notes are on the crystal's structure and ground state.", "Nd is calculated as trivalent, with its 4f electrons held in the core, so their moment and levels are left out. Its PAW file is pslibrary's, regenerated with an added f projector that was set by agreement with VASP."], "values": {"band_gap_eV": 4.47, "gap_type": "indirect, but nearly direct", "valence_top_at": "zone-boundary point k = (0.5, 0.5, 0)", "conduction_bottom_at": "Γ", "least_direct_gap_eV": 4.5, "least_direct_gap_at": "Γ"}, "structure": {"cell": {"a": 12.483, "b": 5.695, "c": 9.069, "beta": 116.65}, "sites": [["Nd", "2a", 0, 0, 0], ["Nd", "4i", 0.2525, 0, 0.8703], ["Nd", "4i", 0.5015, 0, 0.2936], ["As", "4i", 0.2159, 0, 0.3911], ["O", "4i", 0.3587, 0, 0.3962], ["O", "8j", 0.1199, 0.2536, 0.9153], ["O", "8j", 0.1424, 0.2333, 0.2474], ["Cl", "2c", 0, 0, 0.5]], "relaxed_in": "r²SCAN", "starting_structure": "a calculated one from the Materials Project"}, "ground_state": {"method": "r²SCAN", "program": "our DFT code", "energy_above_hull_meV_per_atom": 0, "band_gap_eV": 3.62, "magnetic_order_without_4f_moments": "none"}, "notes_on_the_results": {"on_the_method": {"known_error": "In our tests on crystals other than halides to which it gave 4 to 6 eV, HSE06 missed 14 measured band gaps by 0.4 eV on average, nearly always too narrow, and 28 edges of absorption by as much, either way."}}, "run_times": {"this_property": ["Our DFT code, HSE06 single point with band energies (18 atoms, 24 k-points, bands at 4 k-points): 1.9 min on 16 vCPUs (AMD EPYC)."]}}